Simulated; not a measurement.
{"formula": "Sr14Nb6O29", "space_group": "P1", "property": "band gap", "method": {"name": "HSE06, without phonons or spin–orbit coupling, but for the values that name the coupling", "program": "dft"}, "notes": ["Coordinates of k are in the reciprocal axes of the conventional cell."], "caution": "The crystal's structure or ground state is in some doubt; see the notes after the results.", "values": {"band_gap_eV": 4.81, "gap_type": "indirect", "valence_top_at": "zone-boundary point k = (0, 0.5, 0.5)", "conduction_bottom_at": "Γ", "least_direct_gap_eV": 4.87, "least_direct_gap_at": "Γ", "band_gap_with_spin_orbit_eV": 4.81}, "structure": {"cell": {"a": 6.013, "b": 6.001, "c": 24.527, "alpha": 87.3, "beta": 85.2, "gamma": 60.52}, "sites": [["Sr", "1a", 0, 0, 0], ["Sr", "1a", 0.0072, 0.0224, 0.8576], ["Sr", "1a", 0.1555, 1.0636, 0.5353], ["Sr", "1a", 0.2407, 1.0328, 0.3918], ["Sr", "1a", 0.3579, 0.348, 0.7596], ["Sr", "1a", 0.3349, 0.3564, 0.0257], ["Sr", "1a", 0.4938, 0.3772, 0.6133], ["Sr", "1a", 0.5151, 0.3961, 0.4709], ["Sr", "1a", 0.6158, 0.8836, 0.2366], ["Sr", "1a", 0.7125, 0.6611, 0.7815], ["Sr", "1a", 0.658, 0.6844, 0.9207], ["Sr", "1a", 0.7956, 0.7424, 0.6363], ["Sr", "1a", 0.927, 0.6932, 0.376], ["Sr", "1a", 1.003, 0.1423, 0.1579], ["Nb", "1a", 0.1595, 0.9606, 0.697], ["Nb", "1a", 0.3346, 0.3474, 0.8919], ["Nb", "1a", 0.363, 0.5188, 0.1893], ["Nb", "1a", 0.6316, 0.6655, 0.0793], ["Nb", "1a", 0.5966, 0.3721, 0.3118], ["Nb", "1a", 0.8448, 0.7229, 0.5046], ["O", "1a", 0.0381, 0.4478, 0.8468], ["O", "1a", 0.0302, 0.7588, 0.2022], ["O", "1a", 0.1015, 0.632, 0.9435], ["O", "1a", 0.0863, 0.4073, 0.4581], ["O", "1a", 0.1397, 0.6373, 0.5509], ["O", "1a", 0.022, 0.1691, 0.7589], ["O", "1a", 0.3903, 0.1067, 0.677], ["O", "1a", 0.2462, 0.1122, 0.9342], ["O", "1a", 0.3084, 0.6517, 0.109], ["O", "1a", 0.3311, 0.2319, 0.1774], ["O", "1a", 0.3658, 0.6709, 0.2682], ["O", "1a", 0.4194, 0.5853, 0.8442], ["O", "1a", 0.3854, 0.562, 0.3737], ["O", "1a", 0.475, 0.6887, 0.0146], ["O", "1a", 0.4886, 0.6318, 0.6965], ["O", "1a", 0.569, 0.0521, 0.8396], ["O", "1a", 0.5704, 0.7949, 0.4551], ["O", "1a", 0.5851, 1.0643, 0.3311], ["O", "1a", 0.6387, 0.2495, 0.9368], ["O", "1a", 0.6025, 1.025, 0.5502], ["O", "1a", 0.6494, 0.6025, 0.1608], ["O", "1a", 0.6724, 0.2544, 0.2334], ["O", "1a", 0.6738, 0.9506, 0.0676], ["O", "1a", 0.7461, 0.5044, 0.5517], ["O", "1a", 0.9374, 0.353, 0.0646], ["O", "1a", 0.9018, 0.3543, 0.3273], ["O", "1a", 1.008, 0.7375, 0.7187], ["O", "1a", 0.9727, 0.0716, 0.6346], ["O", "1a", 0.9404, 0.9518, 0.456]], "relaxed_in": "r²SCAN", "starting_structure": "a calculated one from the Materials Project"}, "ground_state": {"method": "r²SCAN", "program": "dft", "energy_above_hull_meV_per_atom": 56, "band_gap_eV": 3.79, "magnetic_order": "none"}, "notes_on_the_results": {"notes": ["Spin–orbit coupling doesn't change the gap in r²SCAN on this structure, and so is taken not to change HSE06's.", "The remaining notes are on the crystal's structure and ground state.", "The crystal's relaxation moved far from the starting structure."], "on_the_method": {"known_error": "In our tests on 35 oxides of early transition metals to which it gave over 4 eV, HSE06's gap was always wider than the measured one, mostly an edge of absorption, by 1.0 eV on average."}}, "run_times": {"this_property": ["HSE06 single point with band energies (49 atoms, 9 k-points, bands at 9 k-points): 3.0 min on 32 vCPUs (Intel Xeon).", "r²SCAN+SOC single point with band energies (49 atoms, 16 k-points, with a search for the band edges over many further k-points): 7.9 min on 16 vCPUs (AMD EPYC).", "Together these used 3.7 vCPU-hours.", "Of these, the runs added for a study of the band edges with spin–orbit coupling (methods run: r²SCAN+SOC) used 2.1 vCPU-hours.", "A calculation may also rest on runs that weren't added for it."]}}